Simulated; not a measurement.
{"formula": "NbVS2", "space_group": "Pnma", "property": "electric field gradients and quadrupole couplings", "method": {"name": "r²SCAN", "program": "dft", "known_error": "In our tests on 74 crystals, none a known magnet or with a U, 83 quadrupole couplings lay typically 10% from the measured ones, but small ones can be far off, and in four salts with nearly degenerate d orbitals Fe's Mössbauer splittings were mostly 1.6 to 3 times too large."}, "notes": ["The gradients are for atoms at rest. Vzz is the tensor's principal value of largest size. A coupling is the size of eQVzz/h, for the isotope's tabulated quadrupole moment Q (Stone, IAEA, INDC(NDS)-0833, 2021). A site's number counts its element's sites in the structure's order.", "The gradients are those of the magnetic state, whose order, uneven filling of the orbitals or slight distortion can give a site a gradient or an asymmetry that the structure's symmetry forbids. Where it makes a site's atoms differ, the largest is given. An NQR line leaves out the hyperfine field of that order, which would split it.", "The remaining notes are on the crystal's structure and ground state.", "Without a U, r²SCAN can turn an insulating sulfide or selenide with moments into a metal, as r²SCAN did GaV₄S₈ in our tests, though most such metals had no gap in HSE06 either.", "r²SCAN can give a metal moments that are too large, or that the real one lacks, and can choose the wrong order."], "caution": "Some of these results are doubtful; see the notes after them.", "structure": {"cell": {"a": 5.674, "b": 3.249, "c": 13.756}, "sites": [["Nb", "4c", 0.0959, 0.25, 0.1905], ["V", "4c", 0.0664, 0.25, 0.4119], ["S", "4c", 0.2445, 0.25, 0.5653], ["S", "4c", 0.2408, 0.25, 0.8136]], "relaxed_in": "r²SCAN", "starting_structure": "a calculated one from the Alexandria database"}, "values": {"sites": {"Nb": {"Vzz_1e21_V_per_m2": -4.02, "asymmetry": 0.63, "Vzz_axis": "at 59° to its shortest bond (to S)", "isotope": "93Nb", "quadrupole_coupling_size_MHz": 31.1, "highest_NQR_line_MHz": 5.01}, "V": {"Vzz_1e21_V_per_m2": -3.87, "asymmetry": 0.56, "isotope": "51V", "quadrupole_coupling_size_MHz": 4.87, "highest_NQR_line_MHz": 1.01}, "S1": {"Vzz_1e21_V_per_m2": -2.61, "asymmetry": 0.55, "isotope": "33S", "quadrupole_coupling_size_MHz": 4.38, "highest_NQR_line_MHz": 2.3}, "S2": {"Vzz_1e21_V_per_m2": -0.92, "asymmetry": 0.91, "isotope": "33S", "quadrupole_coupling_size_MHz": 1.54, "highest_NQR_line_MHz": 0.873}}}, "ground_state": {"method": "r²SCAN", "program": "dft", "energy_above_hull_meV_per_atom": 153, "magnetic_order": "antiferromagnetic"}, "notes_on_the_results": {"notes": ["By Löwdin's projections, Nb's d orbitals hold 4.35 electrons, and dxy + dx²−y² − (dxz + dyz)/2 − dz² is −0.10, with z along the axis of Vzz. These counts move charge from anions to cations, so they compare only between sites with like neighbours, and to about 0.03 electron. A positive imbalance makes Vzz more positive, but uneven p orbitals, which aren't counted, often outweigh it.", "At V, S1 and S2, a coarser mesh of k-points may change the gradient by up to a quarter, or by 0.04 × 10²¹ V/m² where it is small.", "Where the asymmetry is near 1, Vzz's sign and axis say little."]}, "run_times": {"this_property": ["r²SCAN single point with electric field gradients, 2 runs (16 atoms, spin-polarised): 50 s (360 k-points) and 1.9 min (792 k-points) on 16 vCPUs (AMD EPYC).", "r²SCAN single point (16 atoms, 360 k-points, spin-polarised): 69 s on 16 vCPUs (AMD EPYC).", "Together these used 62 vCPU-minutes."]}}